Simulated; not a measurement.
{"formula": "MgZnTe2", "space_group": "I-42d", "property": "refractive index and optical absorption", "method": {"name": "r²SCAN+rVV10 by independent particles, moved to HSE06's gap, without excitons, local fields, phonons or spin–orbit coupling", "program": "dft", "known_error": "In our tests on 54 crystals with direct gaps over 1.2 eV, it missed the refractive index measured below the gap by 3% on average, while Abbe numbers were about a quarter too high, and absorption near the edge was often only half the measured."}, "notes": ["The onsets share the error of HSE06's gap. In our tests on 150 semiconductors to which it gave 1 to 4 eV, HSE06 missed the measured gap by 0.3 eV on average, and was up to about 1 eV too narrow in ionic ones.", "The remaining notes are on the crystal's structure and ground state.", "The gap in r²SCAN+rVV10 is typically 20 to 30% too narrow, by our tests.", "With spin–orbit coupling a gap in r²SCAN+rVV10 is usually too narrow, so it needn't be nearer the real one than the gap without."], "caution": "Some of these results are doubtful; see the notes after them.", "values": {"refractive_index_at_long_wavelengths": 2.49, "electronic_permittivity": 6.21, "refractive_index_at_589_nm": 2.69, "birefringence_at_long_wavelengths": 0.004, "birefringence_at_589_nm": 0.007, "abbe_number": 9.4, "onset_of_direct_absorption_at_1_per_μm_eV": 2.83, "onset_above_band_gap_eV": 0.04, "onset_of_direct_absorption_at_10_per_μm_eV": 3.64, "direct_absorption_at_589_nm_per_μm": 0, "efficiency_of_an_ideal_solar_cell_0.5_μm_thick_by_direct_absorption_percent": 6.4}, "structure": {"cell": {"a": 6.288, "c": 12.424}, "sites": [["Mg", "4a", 0, 0, 0], ["Zn", "4b", 0, 0, 0.5], ["Te", "8d", 0.2686, 0.25, 0.125]], "relaxed_in": "r²SCAN+rVV10", "starting_structure": "a calculated one from the Alexandria database"}, "ground_state": {"method": "r²SCAN+rVV10", "program": "dft", "energy_above_hull_meV_per_atom": 16, "magnetic_order": "none"}, "notes_on_the_results": {"notes": ["Every transition is moved up by 0.35 eV, which makes the least direct gap 2.79 eV, as in HSE06. That is also its band gap.", "The transition across r²SCAN+rVV10's least direct gap, at Γ, is allowed: its Kane energy 2|p|²/m is 14 eV, as a mean over polarisations. That is summed over the 3 transitions within about 0.03 eV of the lowest.", "The polarisations' onsets lie close together: their spread, from where one reaches 1 per μm to where all do, is 0.02 eV.", "Up to 10 eV, the mean ε₂, smoothed, has peaks of 15 at 5.5 eV and 10 at 6.5 eV.", "Sunlight (AM1.5G) offers 3.2 mA/cm² above the band gap of 2.79 eV, of which a film 500 nm thick on a mirror, with no reflection at its front, absorbs 2.8. With only the radiative loss of a perfect absorber with that gap, a film's efficiency would be 6.4%.", "Spin–orbit coupling, which is left out, narrows the least direct gap by 0.29 eV, and may move the onsets by as much. The Abbe number would be lower, with the edge so near to blue light."]}, "run_times": {"this_property": ["HSE06 single point with band energies (8 atoms, 75 k-points, bands at 3 k-points): 56 s on 16 vCPUs (AMD EPYC).", "r²SCAN+rVV10 single point with independent-particle optics, 2 runs (8 atoms, 75 k-points): 27 s (1 k-point for the optics, 16 empty bands) and 87 s (44 empty bands) on 4 vCPUs (AMD EPYC).", "Together these used 23 vCPU-minutes."]}}